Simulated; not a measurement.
{"formula": "AgAlSeS", "space_group": "I2_12_12_1", "property": "surface energy and band edges", "of": {"face": "(0 1 1)", "terminations": ["S, with Al at 0.40 Å beneath it as cut", "Ag, with Se at 0.55 Å beneath it as cut"]}, "method": {"name": "r²SCAN on a slab, with HSE06 for the band edges that are marked so", "program": "dft", "known_error": "In our tests on ten faces, ionisation energies were on average 0.4 eV off in HSE06 and 0.8 in r²SCAN, and up to 1.1 and 1.7 too low (MgO), and seven faces' affinities 0.3 and 0.4 eV off on average, and up to 0.9 and 1.2; the surface energy is untested."}, "notes": ["The cut breaks 5.7 Ag–S (2.57 Å), 2.8 Ag–Se (2.67 Å) and 2.8 Al–Se (2.39 Å) bonds per nm², for the two new faces together.", "The slab's two sides differ, so its energy and stress are their means, and any pair of numbers is in the order of the terminations.", "The slab is bare and stoichiometric. A learned potential (PET-OMat) chose its cut and starting positions, from which r²SCAN relaxed it, with its middle held. A reconstruction may have been missed.", "The remaining notes are on the crystal's structure and ground state.", "r²SCAN puts Cu's and Ag's filled d levels too high, so such a compound's gap is typically 0.6 to 1.1 eV too narrow, and can close."], "caution": "Some of these results are doubtful; see the notes after them.", "values": {"mean_surface_energy_J_per_m2": 0.44, "ionisation_energy_eV": [6.27, 5.89], "electron_affinity_eV": [4.18, 3.8], "ionisation_energy_hse06_eV": [6.73, 6.32], "electron_affinity_hse06_eV": [4.06, 3.65], "mean_tensile_surface_stress_averaged_over_directions_N_per_m": 0.0, "outer_atoms_move_out_from_slab_middle_A": [{"S": -0.1}, {"Ag": -0.83}]}, "structure": {"cell": {"a": 5.763, "b": 5.96, "c": 10.63}, "sites": [["Ag", "4c", 0, 0.25, 0.1068], ["Al", "4c", 0, 0.25, 0.6213], ["Se", "4a", 0.2801, 0, 0.25], ["S", "4b", 0.25, 0.5515, 0]], "relaxed_in": "r²SCAN", "starting_structure": "a calculated one from the Open Quantum Materials Database", "slab": {"atoms": 32, "thickness_A": 20.8, "surface_cell": {"a": 5.76, "b": 6.74, "gamma": 64.7}}}, "ground_state": {"method": "r²SCAN", "program": "dft", "energy_above_hull_meV_per_atom": 4, "magnetic_order": "none"}, "notes_on_the_results": {"notes": ["Relaxing moves Ag atoms by up to 1.2 Å, so the values are of a face that has rearranged, and may no longer end as it was cut."]}, "run_times": {"this_property": ["The learned potential PET-OMat, first guess at the structure, which DFT may not use (8 atoms): 7 s on 4 vCPUs (Intel Xeon).", "The learned potential PET-OMat, screening and relaxations of candidate slabs, 3 runs (at most 128 atoms): from 92 s (1 face) to 6.0 min (14 faces) on 16 vCPUs (AMD EPYC), summing to 9.8 min.", "r²SCAN single point, 8 runs (cell with vacuum): from 12 s (24 atoms, 12 k-points) to 20 s (32 atoms, 12 k-points) on 16 vCPUs (AMD EPYC), summing to 2.3 min.", "r²SCAN single point, 7 runs: from 9 s (8 atoms, 60 k-points) to 34 s (24 atoms, 9 k-points, cell with vacuum) on 4 vCPUs (AMD EPYC), summing to 2.0 min.", "r²SCAN relaxation in a fixed cell, 6 runs (9 k-points, cell with vacuum): from 16 s (24 atoms, 5 steps) to 37 s (40 atoms, 6 steps) on 16 vCPUs (AMD EPYC), summing to 2.4 min.", "r²SCAN single point with band energies, 3 runs (cell with vacuum): from 43 s (40 atoms, 9 k-points, bands at 20 k-points) to 54 s (32 atoms, 12 k-points, bands at 29 k-points) on 16 vCPUs (AMD EPYC), summing to 2.4 min.", "r²SCAN single point with band energies, 2 runs (8 atoms, bands at 1 k-point): 7 s (4×4×4 k-mesh) and 8 s (48 k-points) on 4 vCPUs (AMD EPYC).", "HSE06 single point with band energies (8 atoms, 4×4×4 k-mesh, bands at 3 k-points): 31 s on 16 vCPUs (AMD EPYC).", "HSE06 single point, 3 runs (24 atoms, cell with vacuum): from 27 s (4 k-points) to 36 s (6 k-points) on 16 vCPUs (AMD EPYC), summing to 98 s.", "Together these used 5.2 vCPU-hours.", "These runs were for 3 cuts of its faces together."]}}